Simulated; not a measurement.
{"formula": "AgNi6S8", "space_group": "R-3", "property": "magnetic ordering temperature, exchange couplings and magnons", "method": {"name": "r²SCAN linear response, with a classical Monte Carlo", "program": "The DFT code and UppASD 6.0.2"}, "notes": ["The spins are turned slightly, with all the electrons free to relax, and the energy is mapped on E = −Σ J e·e over pairs of unit vectors, so a positive J favours parallel spins.", "The Curie–Weiss temperature is much rougher than an ordering temperature, and can have the wrong sign where couplings compete.", "A coupling's neighbours are the number of such pairs that an atom of its first site has, on average.", "The remaining notes are on the crystal's structure and ground state.", "Without a U, r²SCAN can turn an insulating sulfide or selenide with moments into a metal, as r²SCAN did GaV₄S₈ in our tests, though most such metals had no gap in HSE06 either."], "caution": "Some of these results are doubtful; see the notes after them.", "structure": {"cell": {"a": 9.092, "c": 10.191}, "sites": [["Ag", "3a", 0, 0, 0], ["Ni", "18f", 0.0207, 0.1914, 0.3825], ["S", "6c", 0, 0, 0.2385], ["S", "18f", 0.0377, 0.4075, 0.2507]], "relaxed_in": "r²SCAN", "starting_structure": "a calculated one from the Alexandria database"}, "values": {"curie_temperature_K": 75, "mean_field_temperature_K": 97, "curie_weiss_temperature_K": 97, "model_keeps_the_order": true, "magnon_bandwidth_meV": 203, "mean_spins_with_what_they_induce_μB": {"Ni": 0.41}, "chief_couplings": [{"pair": "Ni–Ni", "distance_Å": 2.8, "neighbours": 1, "J_meV": 5.92}, {"pair": "Ni–Ni", "distance_Å": 2.87, "neighbours": 2, "J_meV": 3.43}, {"pair": "Ni–Ni", "distance_Å": 2.91, "neighbours": 2, "J_meV": 2.34}, {"pair": "Ni–Ni", "distance_Å": 4.08, "neighbours": 1, "J_meV": -0.11}, {"pair": "Ni–Ni", "distance_Å": 4.15, "neighbours": 2, "J_meV": 0.13}, {"pair": "Ni–Ni", "distance_Å": 4.17, "neighbours": 2, "J_meV": -0.77}, {"pair": "Ni–Ni", "distance_Å": 5.82, "neighbours": 2, "J_meV": 0.57}, {"pair": "Ni–Ni", "distance_Å": 6.59, "neighbours": 2, "J_meV": 1.99}, {"pair": "Ni–Ni", "distance_Å": 8.79, "neighbours": 1, "J_meV": -0.93}, {"pair": "Ni–Ni", "distance_Å": 8.79, "neighbours": 2, "J_meV": 0.0}]}, "ground_state": {"method": "r²SCAN", "program": "dft", "energy_above_hull_meV_per_atom": 89, "magnetic_order": "ferromagnetic", "kind_of_order_is_decided_in_this_method": false}, "notes_on_the_results": {"notes": ["In this calculation it is a metal.", "All of one atom's couplings add up to: Ni +25.2 meV. The model fades them out between 12 and 24 Å, and each sum is of the faded ones, though the chief couplings are given whole.", "In the model this order is stable against every small turn, so no spiral, canting or other order lies lower.", "Moments this small change their size as they turn, which the model leaves out, so the temperatures may be wrong by a factor of two or more. Couplings that oppose this order cancel 31% of those that favour it. The Monte Carlo's figure is sensitive to errors in that share.", "The magnons are from linear spin-wave theory without anisotropy, and the stiffness D of ħω = Dq² is 316 meV Å², the geometric mean of three principal values that run from 230 to 370. That is an exchange stiffness A of 1.3 pJ/m. But the long waves depend too much on distant couplings for that to be given as a value. The higher magnons would be broadened by the electrons' spin flips. The model holds these small moments at a fixed size, so its magnons may be far off.", "The response is on a k-mesh of 432 points, with a smearing of 0.1 eV.", "A metal's distant couplings converge slowly. In our test on 142 metals of up to 16 atoms, by the force theorem, a k-mesh 1.5 times as fine, with the couplings faded out by 36 Å, changed the mean-field temperature by a median 1%. It changed those stiffnesses and magnon speeds that we would give as values by a median 3%, and one in ten by over 14%, and it reversed the order's stability against small turns in 9 of the metals.", "The remaining notes are on the crystal's structure and ground state.", "The magnetic order is undecided, since the lowest states are too close to rank with confidence. DFT often gives a metal weak moments that the real one lacks, so this one's may not be real."]}, "run_times": {"this_property": ["r²SCAN single point (15 atoms, 81 k-points, spin-polarised, light settings): 25 s on 4 vCPUs (Intel Xeon).", "r²SCAN single point with exchange couplings (15 atoms, 432 k-points, spin-polarised): 15 min on 16 vCPUs (Intel Xeon).", "UppASD, classical Heisenberg Monte Carlo temperature scan with the model's ground state and spin waves (6 spins and 4,269 couplings per cell, supercells of some thousands of spins): 4.2 min on 4 vCPUs (Intel Xeon).", "Together these used 4.3 vCPU-hours."]}}